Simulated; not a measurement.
{"formula": "Sr2IrZn6", "space_group": "P-3m1", "property": "electric field gradients and quadrupole couplings", "method": {"name": "r²SCAN", "program": "dft", "known_error": "These runs use's own PAW data, which differ from the ground state's."}, "notes": ["The gradients are for atoms at rest. Vzz is the tensor's principal value of largest size. A coupling is the size of eQVzz/h, for the isotope's tabulated quadrupole moment Q (Stone, IAEA, INDC(NDS)-0833, 2021).", "Spin–orbit coupling is left out, which can move the gradients at and beside Ir. In our tests it moved some heavy elements' by next to nothing, and Bi's in Bi₂Se₃ by over half."], "caution": "Some of these results are doubtful; see the notes after them.", "values": {"sites": {"Sr": {"Vzz_1e21_V_per_m2": 1.99, "asymmetry": 0.0, "isotope": "87Sr", "quadrupole_coupling_size_MHz": 14.7, "highest_NQR_line_MHz": 2.44}, "Ir": {"Vzz_1e21_V_per_m2": -1.49, "asymmetry": 0.0, "Vzz_axis": "along c", "isotope": "191Ir", "quadrupole_coupling_size_MHz": 29.4, "highest_NQR_line_MHz": 14.7}, "Zn": {"Vzz_1e21_V_per_m2": -5.45, "asymmetry": 0.19, "isotope": "67Zn", "quadrupole_coupling_size_MHz": 16.1, "highest_NQR_line_MHz": 4.79}}}, "structure": {"cell": {"a": 5.83, "c": 5.952}, "sites": [["Sr", "2d", "1/3", "2/3", 0.1465], ["Ir", "1a", 0, 0, 0], ["Zn", "6i", 0.1687, 0.8313, 0.6679]], "relaxed_in": "r²SCAN", "starting_structure": "a calculated one from the Alexandria database"}, "ground_state": {"method": "r²SCAN", "program": "dft", "energy_above_hull_meV_per_atom": 71, "magnetic_order": "none"}, "notes_on_the_results": {"notes": ["By Löwdin's projections in the DFT code, Ir's d orbitals hold 8.47 electrons, and dxy + dx²−y² − (dxz + dyz)/2 − dz² is +0.02, with z along the axis of Vzz. These counts move charge from anions to cations, so they compare only between sites with like neighbours, and to about 0.03 electron. A positive imbalance makes Vzz more positive, but uneven p orbitals, which aren't counted, often outweigh it.", "The gradient at Ir is less sure than the known error says.", "At Sr and Zn, a coarser mesh of k-points may change the gradient by up to a quarter, or by 0.04 × 10²¹ V/m² where it is small."]}, "run_times": {"this_property": ["r²SCAN single point with electric field gradients (9 atoms, 2,688 k-points): 49 s on 4 vCPUs (Intel Xeon).", "r²SCAN single point with electric field gradients on a coarser k-mesh as a check (9 atoms, 1,152 k-points): 28 s on 4 vCPUs (Intel Xeon).", "r²SCAN single point (9 atoms, 675 k-points): 17 s on 4 vCPUs (AMD EPYC).", "Together these used 6.3 vCPU-minutes."]}}